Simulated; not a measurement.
{"series": "The ions of WFₙ, in the gas", "what_changes": "the number of F ligands, n", "about": "These values are gathered from the members' own records, and the series may have further members that aren't given here. A pair of members is compared in the methods that have both. The methods disagree on it if two put it in opposite orders, each by more than any stated margin, and it's otherwise too close to tell if one is within that margin. Signs are counted likewise. A percentage is null where the mean size is within the margin. Agreement between methods doesn't show that they're right.", "quantities": [{"quantity": "the vertical ionisation energy, in eV", "methods_and_checks": ["Single points in PySCF, in a triple-zeta basis with diffuse functions (quadruple zeta for CCSD(T)), on ωB97X-D3(BJ) structures, with a shared spin–orbit shift and, unless the value is vertical, zero-point energy. A member may never have been made. The check that follows covers only the members that are marked as within it. On 24 measured vertical ionisation energies of transition metals' compounds (d⁰ and d¹⁰ halides and oxides, metallocenes and two carbonyls), ωB97M-V is off by a mean of 0.22 eV (2.3%), which passes the limit of 5% that was set beforehand, as do its trends."], "members": [{"member": "WF", "note": "The spin–orbit shift, which is only rough for a transition metal's ions, is 0.11 eV for this value.", "ωB97M-V": 8.18, "PBE0-D3(BJ)": 8.32, "r²SCAN-D4": 8.32, "B2GP-PLYP-D3(BJ)": 8.14, "CCSD(T)": 8.19}, {"member": "WF2", "note": "The methods disagree on the spin of WF2: the singlet is lower in r²SCAN-D4, by up to 0.13 eV. The relaxed WF2 is taken as the triplet in every method. The methods disagree on the spin of WF2: the quintet is lower in r²SCAN-D4, by up to 0.09 eV. The relaxed WF2 is taken as the triplet in every method.", "ωB97M-V": 8.87, "PBE0-D3(BJ)": 8.48, "r²SCAN-D4": 8.24, "B2GP-PLYP-D3(BJ)": 8.66, "CCSD(T)": 8.62}, {"member": "WF3", "note": "The doublet of WF3 lies too close to its quartet to be sure of its spin.", "ωB97M-V": 9.07, "PBE0-D3(BJ)": 9.12, "r²SCAN-D4": 8.92, "B2GP-PLYP-D3(BJ)": 9.0, "CCSD(T)": 9.04}, {"member": "WF4", "ωB97M-V": 10.1, "PBE0-D3(BJ)": 9.85, "r²SCAN-D4": 9.6, "B2GP-PLYP-D3(BJ)": 9.9, "CCSD(T)": 10.0}, {"member": "WF5", "ωB97M-V": 9.73, "PBE0-D3(BJ)": 9.57, "r²SCAN-D4": 9.14, "B2GP-PLYP-D3(BJ)": 9.43, "CCSD(T)": 9.54}, {"member": "WF6", "note": "CCSD(T) is unsure, since its triples move it by 0.61 eV for this value. In B2GP-PLYP-D3(BJ), WF6⁺ at the neutral's structure slid away from the electronic state that it started in.", "ωB97M-V": 15.59, "PBE0-D3(BJ)": 15.04, "r²SCAN-D4": 14.36, "B2GP-PLYP-D3(BJ)": 15.84, "CCSD(T)": 15.56}], "agreement": {"margin": 0.05, "all methods": {"on_each_member's_sign": {"agree": 6, "disagree": 0}, "on_each_pair's_order": {"agree": 14, "disagree": 1}}, "PBE0-D3(BJ) against ωB97M-V": {"on_each_member's_sign": {"agree": 6, "disagree": 0}, "on_each_pair's_order": {"agree": 15, "disagree": 0}, "mean_difference": -0.193, "mean_absolute_difference_as_percent_of_the_mean_size": 2.5, "mean_absolute_difference_in_changes_between_members_as_percent_of_their_mean_size": 11.7}, "r²SCAN-D4 against ωB97M-V": {"on_each_member's_sign": {"agree": 6, "disagree": 0}, "on_each_pair's_order": {"agree": 14, "disagree": 1}, "mean_difference": -0.493, "mean_absolute_difference_as_percent_of_the_mean_size": 5.3, "mean_absolute_difference_in_changes_between_members_as_percent_of_their_mean_size": 20.2}, "B2GP-PLYP-D3(BJ) against ωB97M-V": {"on_each_member's_sign": {"agree": 6, "disagree": 0}, "on_each_pair's_order": {"agree": 15, "disagree": 0}, "mean_difference": -0.095, "mean_absolute_difference_as_percent_of_the_mean_size": 1.7, "mean_absolute_difference_in_changes_between_members_as_percent_of_their_mean_size": 8.2}, "CCSD(T) against ωB97M-V": {"on_each_member's_sign": {"agree": 6, "disagree": 0}, "on_each_pair's_order": {"agree": 15, "disagree": 0}, "mean_difference": -0.0983, "mean_absolute_difference_as_percent_of_the_mean_size": 1.0, "mean_absolute_difference_in_changes_between_members_as_percent_of_their_mean_size": 4.5}}}, {"quantity": "the adiabatic ionisation energy, in eV", "methods_and_checks": ["Single points in PySCF, in a triple-zeta basis with diffuse functions (quadruple zeta for CCSD(T)), on ωB97X-D3(BJ) structures, with a shared spin–orbit shift and, unless the value is vertical, zero-point energy. A member may never have been made. Each ion has the lowest form that any start reached. Other isomers weren't searched for, and may lie lower. The check that follows covers only the members that are marked as within it. On 23 measured adiabatic ionisation energies of transition metals' compounds (small oxides, carbonyls, Cp compounds and three monofluorides), ωB97M-V is off by a mean of 0.22 eV (2.9%), which passes the limit of 5% that was set beforehand, as do its trends."], "members": [{"member": "WF", "note": "The spin–orbit shift, which is only rough for a transition metal's ions, is 0.12 eV for this value.", "ωB97M-V": 7.97, "PBE0-D3(BJ)": 8.08, "r²SCAN-D4": 8.09, "B2GP-PLYP-D3(BJ)": 7.93, "CCSD(T)": 8.0}, {"member": "WF2", "note": "The methods disagree on the spin of WF2: the singlet is lower in r²SCAN-D4, by up to 0.13 eV. The relaxed WF2 is taken as the triplet in every method. The methods disagree on the spin of WF2: the quintet is lower in r²SCAN-D4, by up to 0.09 eV. The relaxed WF2 is taken as the triplet in every method.", "ωB97M-V": 8.76, "PBE0-D3(BJ)": 8.36, "r²SCAN-D4": 8.12, "B2GP-PLYP-D3(BJ)": 8.57, "CCSD(T)": 8.54}, {"member": "WF3", "note": "The methods disagree on the spin of WF3⁺: the triplet is lower in PBE0-D3(BJ) and B2GP-PLYP-D3(BJ), by up to 0.09 eV. The relaxed WF3⁺ is taken as the singlet in every method. The spin–orbit shift, which is only rough for a transition metal's ions, is 0.30 eV for this value. Its own record has more doubts.", "ωB97M-V": 8.37, "PBE0-D3(BJ)": 8.52, "r²SCAN-D4": 8.28, "B2GP-PLYP-D3(BJ)": 8.43, "CCSD(T)": 8.51}, {"member": "WF4", "ωB97M-V": 9.06, "PBE0-D3(BJ)": 8.81, "r²SCAN-D4": 8.69, "B2GP-PLYP-D3(BJ)": 8.96, "CCSD(T)": 9.1}, {"member": "WF5", "ωB97M-V": 9.18, "PBE0-D3(BJ)": 9.01, "r²SCAN-D4": 8.7, "B2GP-PLYP-D3(BJ)": 8.99, "CCSD(T)": 9.11}, {"member": "WF6", "ωB97M-V": 13.79, "PBE0-D3(BJ)": 13.7, "r²SCAN-D4": 13.74, "B2GP-PLYP-D3(BJ)": 13.8, "CCSD(T)": 13.86}], "agreement": {"margin": 0.05, "all methods": {"on_each_member's_sign": {"agree": 6, "disagree": 0}, "on_each_pair's_order": {"agree": 12, "disagree": 1, "too_close_to_tell": 2}}, "PBE0-D3(BJ) against ωB97M-V": {"on_each_member's_sign": {"agree": 6, "disagree": 0}, "on_each_pair's_order": {"agree": 14, "disagree": 1}, "mean_difference": -0.108, "mean_absolute_difference_as_percent_of_the_mean_size": 2.0, "mean_absolute_difference_in_changes_between_members_as_percent_of_their_mean_size": 12.3}, "r²SCAN-D4 against ωB97M-V": {"on_each_member's_sign": {"agree": 6, "disagree": 0}, "on_each_pair's_order": {"agree": 12, "disagree": 1, "too_close_to_tell": 2}, "mean_difference": -0.252, "mean_absolute_difference_as_percent_of_the_mean_size": 3.1, "mean_absolute_difference_in_changes_between_members_as_percent_of_their_mean_size": 16.9}, "B2GP-PLYP-D3(BJ) against ωB97M-V": {"on_each_member's_sign": {"agree": 6, "disagree": 0}, "on_each_pair's_order": {"agree": 14, "disagree": 0, "too_close_to_tell": 1}, "mean_difference": -0.075, "mean_absolute_difference_as_percent_of_the_mean_size": 1.0, "mean_absolute_difference_in_changes_between_members_as_percent_of_their_mean_size": 6.0}, "CCSD(T) against ωB97M-V": {"on_each_member's_sign": {"agree": 6, "disagree": 0}, "on_each_pair's_order": {"agree": 13, "disagree": 0, "too_close_to_tell": 2}, "mean_difference": -0.00167, "mean_absolute_difference_as_percent_of_the_mean_size": 1.0, "mean_absolute_difference_in_changes_between_members_as_percent_of_their_mean_size": 7.0}}}, {"quantity": "the adiabatic electron affinity, in eV", "methods_and_checks": ["Single points in PySCF, in a triple-zeta basis with diffuse functions (quadruple zeta for CCSD(T)), on ωB97X-D3(BJ) structures, with a shared spin–orbit shift and, unless the value is vertical, zero-point energy. A member may never have been made. Each ion has the lowest form that any start reached. Other isomers weren't searched for, and may lie lower. The check that follows covers only the members that are marked as within it. On 36 measured adiabatic electron affinities of transition metals' compounds (mostly oxides and carbonyls, with only two halides), ωB97M-V is off by a mean of 0.20 eV (9.8%), which passes the limit of 12% that was set beforehand, as do its trends."], "members": [{"member": "WF", "ωB97M-V": 1.36, "PBE0-D3(BJ)": 1.04, "r²SCAN-D4": 0.97, "B2GP-PLYP-D3(BJ)": 1.24, "CCSD(T)": 1.34}, {"member": "WF2", "note": "The methods disagree on the spin of WF2: the singlet is lower in r²SCAN-D4, by up to 0.13 eV. The relaxed WF2 is taken as the triplet in every method. The methods disagree on the spin of WF2: the quintet is lower in r²SCAN-D4, by up to 0.09 eV. The relaxed WF2 is taken as the triplet in every method. Its own record has more doubts.", "ωB97M-V": 0.95, "PBE0-D3(BJ)": 1.06, "r²SCAN-D4": 1.07, "B2GP-PLYP-D3(BJ)": 0.96, "CCSD(T)": 1.07}, {"member": "WF3", "note": "The doublet of WF3 lies too close to its quartet to be sure of its spin.", "ωB97M-V": 1.26, "PBE0-D3(BJ)": 1.09, "r²SCAN-D4": 1.11, "B2GP-PLYP-D3(BJ)": 1.25, "CCSD(T)": 1.31}, {"member": "WF4", "ωB97M-V": 2.03, "PBE0-D3(BJ)": 1.99, "r²SCAN-D4": 1.92, "B2GP-PLYP-D3(BJ)": 1.99, "CCSD(T)": 2.05}, {"member": "WF5", "ωB97M-V": 2.35, "PBE0-D3(BJ)": 2.24, "r²SCAN-D4": 2.13, "B2GP-PLYP-D3(BJ)": 2.27, "CCSD(T)": 2.39}, {"member": "WF6", "ωB97M-V": 3.2, "PBE0-D3(BJ)": 2.97, "r²SCAN-D4": 2.67, "B2GP-PLYP-D3(BJ)": 3.02, "CCSD(T)": 3.16}], "agreement": {"margin": 0.05, "all methods": {"on_each_member's_sign": {"agree": 6, "disagree": 0}, "on_each_pair's_order": {"agree": 12, "disagree": 2, "too_close_to_tell": 1}}, "PBE0-D3(BJ) against ωB97M-V": {"on_each_member's_sign": {"agree": 6, "disagree": 0}, "on_each_pair's_order": {"agree": 12, "disagree": 0, "too_close_to_tell": 3}, "mean_difference": -0.127, "mean_absolute_difference_as_percent_of_the_mean_size": 8.8, "mean_absolute_difference_in_changes_between_members_as_percent_of_their_mean_size": 18.3}, "r²SCAN-D4 against ωB97M-V": {"on_each_member's_sign": {"agree": 6, "disagree": 0}, "on_each_pair's_order": {"agree": 12, "disagree": 2, "too_close_to_tell": 1}, "mean_difference": -0.213, "mean_absolute_difference_as_percent_of_the_mean_size": 13.6, "mean_absolute_difference_in_changes_between_members_as_percent_of_their_mean_size": 27.4}, "B2GP-PLYP-D3(BJ) against ωB97M-V": {"on_each_member's_sign": {"agree": 6, "disagree": 0}, "on_each_pair's_order": {"agree": 14, "disagree": 0, "too_close_to_tell": 1}, "mean_difference": -0.07, "mean_absolute_difference_as_percent_of_the_mean_size": 3.9, "mean_absolute_difference_in_changes_between_members_as_percent_of_their_mean_size": 8.7}, "CCSD(T) against ωB97M-V": {"on_each_member's_sign": {"agree": 6, "disagree": 0}, "on_each_pair's_order": {"agree": 14, "disagree": 0, "too_close_to_tell": 1}, "mean_difference": 0.0283, "mean_absolute_difference_as_percent_of_the_mean_size": 2.6, "mean_absolute_difference_in_changes_between_members_as_percent_of_their_mean_size": 6.8}}}, {"quantity": "the peak of the total cross section for ionisation by electrons, in Å²", "methods_and_checks": ["The binary-encounter-Bethe (BEB) model, on PySCF's Hartree–Fock orbitals with its threshold moved to DFT's ionisation energy, or on G₀W₀'s levels from ωB97X-D3(BJ). Both have core potentials beyond Ne. On 1 measured peak cross section of a transition metal's compound, BEB on Hartree–Fock's levels is off by 0.30 Å² (2.0%), but that is too few to judge."], "members": [{"member": "WF", "BEB on Hartree–Fock's levels": 6.92, "BEB on G₀W₀'s levels": 7.77}, {"member": "WF2", "note": "The methods disagree on the spin of WF2: the singlet is lower in r²SCAN-D4, by up to 0.13 eV. The relaxed WF2 is taken as the triplet in every method. The methods disagree on the spin of WF2: the quintet is lower in r²SCAN-D4, by up to 0.09 eV. The relaxed WF2 is taken as the triplet in every method.", "BEB on Hartree–Fock's levels": 6.32, "BEB on G₀W₀'s levels": 7.74}, {"member": "WF3", "note": "The doublet of WF3 lies too close to its quartet to be sure of its spin.", "BEB on Hartree–Fock's levels": 7.23, "BEB on G₀W₀'s levels": 8.54}, {"member": "WF4", "BEB on Hartree–Fock's levels": 7.43, "BEB on G₀W₀'s levels": 9.02}, {"member": "WF5", "BEB on Hartree–Fock's levels": 8.0, "BEB on G₀W₀'s levels": 9.99}, {"member": "WF6", "BEB on Hartree–Fock's levels": 8.7, "BEB on G₀W₀'s levels": 10.6}], "agreement": {"BEB on G₀W₀'s levels against BEB on Hartree–Fock's levels": {"on_each_member's_sign": {"agree": 6, "disagree": 0}, "on_each_pair's_order": {"agree": 15, "disagree": 0}, "mean_difference": 1.51, "mean_absolute_difference_as_percent_of_the_mean_size": 20.3, "mean_absolute_difference_in_changes_between_members_as_percent_of_their_mean_size": 49.8}}}, {"quantity": "the mean static electronic polarisability, in Å³", "methods_and_checks": ["ωB97M-V without its VV10 term, in PySCF, with all electrons in x2c-TZVPPall and diffuse functions. The polarisability is the electronic part alone, from the dipole in small static fields. The check that follows covers only the members that are marked as within it. On 16 measured polarisabilities (of hydrides, halides, three metallocenes and OsO4), ωB97M-V is off by a mean of 0.31 Å³ (3.6%), which passes the limit of 6% that was set beforehand, as do its trends."], "members": [{"member": "WF", "ωB97M-V": 8.25}, {"member": "WF2", "note": "The methods disagree on the spin of WF2: the singlet is lower in r²SCAN-D4, by up to 0.13 eV. The relaxed WF2 is taken as the triplet in every method. The methods disagree on the spin of WF2: the quintet is lower in r²SCAN-D4, by up to 0.09 eV. The relaxed WF2 is taken as the triplet in every method.", "ωB97M-V": 7.38}, {"member": "WF3", "note": "The doublet of WF3 lies too close to its quartet to be sure of its spin.", "ωB97M-V": 5.88}, {"member": "WF4", "ωB97M-V": 6.34}, {"member": "WF5", "ωB97M-V": 6.2}, {"member": "WF6", "ωB97M-V": 6.86}]}]}